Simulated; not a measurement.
{"formula": "Al", "space_group": "Fm-3m", "property": "phonon spectrum", "method": {"name": "harmonic phonons by finite displacements in r²SCAN", "program": "The DFT code for the forces and phonopy 4.13 for the interpolation, with our own scripts for the force constants and sums", "known_error": "In our tests on crystals that r²SCAN makes metals without moments, the entropy at 298 K was typically 2% from the measured one and at worst 13% too low (13 crystals), the highest optical frequency at Γ, without any longitudinal shift, typically 4% and at worst 14% (14), and the zone's boundary wasn't tested."}, "notes": ["The force constants are from frozen waves at 29 distinct wavevectors, on a superlattice that is at least 22 Å across.", "The electrons are smeared by 0.15 eV, which weakens any anomaly that comes from the Fermi surface.", "The sums over the modes are given whether or not the crystal survives to each temperature, and leave out anharmonicity, thermal expansion and the electrons' part.", "The k-points can move a metal's low modes far: in our tests a denser mesh raised one by half in one metal, and made a large imaginary one real in another.", "An instability that the Fermi surface causes between the calculated wavevectors could be missed, as could a weak one to a uniform strain.", "The Debye temperature is that of a Debye spectrum with the same mean frequency, and can lie far from the usual one, which rests on the sound waves.", "The dispersion's lines are in the reciprocal axes of the conventional cell, and run from Γ up to the wave that doubles the primitive cell."], "caution": "The crystal's structure or ground state is in some doubt; see the notes after the results.", "values": {"has_imaginary_modes": false, "highest_frequency_cm-1": 348, "frequencies_at_zone_boundary_cm-1": {"L": [161, 161, 348], "X": [222, 222, 341]}, "dispersion_cm-1": {"(ζ, 0, 0)": {"ζ = 0": [0, 0, 0], "ζ = 1/4": [84, 84, 145], "ζ = 1/2": [160, 160, 258], "ζ = 3/4": [203, 203, 314], "ζ = 1": [222, 222, 341]}, "(ζ, ζ, 0)": {"ζ = 0": [0, 0, 0], "ζ = 1/4": [108, 125, 200], "ζ = 1/2": [175, 239, 302], "ζ = 3/4": [214, 282, 313], "ζ = 1": [222, 222, 341]}, "(ζ, ζ, ζ)": {"ζ = 0": [0, 0, 0], "ζ = 1/8": [69, 69, 130], "ζ = 1/4": [127, 127, 241], "ζ = 3/8": [157, 157, 322], "ζ = 1/2": [161, 161, 348]}}, "density_of_states": {"bin_width_cm-1": 20, "percent_of_modes": [0, 0, 0, 1, 1, 2, 3, 5, 11, 12, 13, 10, 7, 7, 5, 14, 9, 1]}, "mean_frequency_cm-1": 231, "debye_temperature_of_the_mean_frequency_K": 443, "widest_gap_cm-1": 0, "zero_point_energy_meV_per_atom": 42.9, "vibrational_free_energy_meV_per_atom": {"50 K": 43, "100 K": 41, "200 K": 30, "298 K": 9, "600 K": -97, "1000 K": -296}, "vibrational_entropy_J_per_K_mol_atoms": {"50 K": 0.8, "100 K": 5.3, "200 K": 16.3, "298 K": 24.8, "600 K": 41.2, "1000 K": 53.7}, "isochoric_heat_capacity_J_per_K_mol_atoms": {"50 K": 2.7, "100 K": 11.2, "200 K": 19.8, "298 K": 22.4, "600 K": 24.3, "1000 K": 24.7}, "isochoric_specific_heat_at_298_K_J_per_g_K": 0.829, "mean_on_site_force_constant_N_per_m": {"Al": 91}, "rms_displacement_along_one_axis_at_298_K_Å": {"Al": 0.09}, "rms_displacement_along_one_axis_at_0_K_Å": {"Al": 0.055}}, "measured": ["The measured heat capacity is 24.4 J/(K·mol of atoms), at 298.15 K (quoted by the CRC Handbook of Chemistry and Physics, 2000).", "The measured standard entropy is 28.3 J/(K·mol of atoms), at 298.15 K (quoted by the CRC Handbook of Chemistry and Physics, 2000).", "A measured heat capacity is at constant pressure, and so tends to lie above one at constant volume. It also includes any share of the spins and of the conduction electrons.", "A measured entropy includes any share of the spins and of the conduction electrons, and what expansion adds, which a value at a fixed volume leaves out.", "Measured: Debye temperature 428 K (referred to 0 K).", "Measured: Debye temperature 395 K (from electrical resistivity).", "Measured: heat capacity 24.4 J/(mol K) (near room temperature).", "Measured: heat capacity 24.2 J/(mol K) (fcc, 298 K).", "Measured: heat capacity 24.2 J/(mol K) (fcc, 273 to 373 K).", "Measured: standard entropy 28.28 J/(mol K) (A1 (fcc), 298.15 K).", "Measured: standard entropy 28 J/(mol K), or 28 J/(K·mol of atoms) (298 K)."], "structure": {"cell": {"a": 3.993}, "sites": [["Al", "4a", 0, 0, 0]], "relaxed_in": "r²SCAN", "starting_structure": "a measured one from the Crystallography Open Database"}, "ground_state": {"method": "r²SCAN", "program": "dft", "energy_above_hull_meV_per_atom": 0, "magnetic_order": "none"}, "notes_on_the_results": {"notes": ["The zone's boundary is listed only where a wave doubles the cell. The softest mode there moves the atoms mostly across the wavevector.", "The spectrum has no gap wider than 6 cm⁻¹.", "The remaining notes are on the crystal's structure and ground state.", "Learned potentials relaxed some other structures of this formula and put them higher, and DFT didn't calculate them, so one may still be lower."]}, "run_times": {"this_property": ["r²SCAN single point, 3 runs (1 atom, 24×24×24 k-mesh): 3 to 4 s each on 4 vCPUs (AMD EPYC), summing to 10 s.", "r²SCAN single point, 30 runs: from 5 s (2 atoms, 6,912 k-points) to 29 s (4 atoms, 3,456 k-points) on 16 vCPUs, summing to 7.8 min.", "phonopy, phonon spectrum and thermal properties from given force constants (1 atom): 12 s on 4 vCPUs (AMD EPYC).", "phonopy, phonon density of states from given force constants (1 atom): 13 s on 4 vCPUs (AMD EPYC).", "phonopy, phonon dispersion from given force constants (1 atom): 15 s on 4 vCPUs (AMD EPYC).", "Together these used 2.1 vCPU-hours."]}}